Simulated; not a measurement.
{"formula": "MnPt3Al2", "space_group": "Imma", "property": "electric field gradients and quadrupole couplings", "method": {"name": "r²SCAN", "program": "dft", "known_error": "These runs use the DFT code's usual PAW data, as the ground state did."}, "notes": ["The gradients are for atoms at rest. Vzz is the tensor's principal value of largest size. A coupling is the size of eQVzz/h, for the isotope's tabulated quadrupole moment Q (Stone, IAEA, INDC(NDS)-0833, 2021). A site's number counts its element's sites in the structure's order.", "Spin–orbit coupling is left out, which can move the gradients at and beside Pt. In our tests it moved some heavy elements' by next to nothing, and Bi's in Bi₂Se₃ by over half.", "The gradients are those of the magnetic state, whose order, uneven filling of the orbitals or slight distortion can give a site a gradient or an asymmetry that the structure's symmetry forbids. Where it makes a site's atoms differ, the largest is given. An NQR line leaves out the hyperfine field of that order, which would split it.", "The remaining notes are on the crystal's structure and ground state.", "r²SCAN can give a metal moments that are too large, or that the real one lacks, and can choose the wrong order."], "caution": "Some of these results are doubtful; see the notes after them.", "structure": {"cell": {"a": 4.062, "b": 7.079, "c": 12.057}, "sites": [["Mn", "4e", 0, 0.25, 0.1743], ["Pt", "4a", 0, 0, 0], ["Pt", "8h", 0, 0.0238, 0.6643], ["Al", "4e", 0, 0.25, 0.4873], ["Al", "4e", 0, 0.25, 0.8378]], "relaxed_in": "r²SCAN", "starting_structure": "a calculated one from the Alexandria database"}, "values": {"sites": {"Mn": {"Vzz_1e21_V_per_m2": -2.31, "asymmetry": 0.53, "isotope": "55Mn", "quadrupole_coupling_size_MHz": 18.4, "highest_NQR_line_MHz": 5.26}, "Pt1": {"Vzz_1e21_V_per_m2": 9.98, "asymmetry": 0.54, "Vzz_axis": "along b"}, "Pt2": {"Vzz_1e21_V_per_m2": -3.93, "asymmetry": 0.81, "Vzz_axis": "along a"}, "Al1": {"Vzz_1e21_V_per_m2": -0.33, "asymmetry": 0.84, "isotope": "27Al", "quadrupole_coupling_size_MHz": 1.16, "highest_NQR_line_MHz": 0.314}, "Al2": {"Vzz_1e21_V_per_m2": 0.96, "asymmetry": 0.13, "isotope": "27Al", "quadrupole_coupling_size_MHz": 3.41, "highest_NQR_line_MHz": 1.02}}}, "ground_state": {"method": "r²SCAN", "program": "dft", "energy_above_hull_meV_per_atom": 38, "magnetic_order": "antiferromagnetic"}, "notes_on_the_results": {"notes": ["At Pt2, a coarser mesh of k-points changes the gradient by 5%.", "By Löwdin's projections in the DFT code, Pt1's d orbitals hold 9.06 electrons, and dxy + dx²−y² − (dxz + dyz)/2 − dz² is −0.06, with z along the axis of Vzz; Pt2's d orbitals hold 9.07 electrons, and dxy + dx²−y² − (dxz + dyz)/2 − dz² is +0.02, with z along the axis of Vzz. These counts move charge from anions to cations, so they compare only between sites with like neighbours, and to about 0.03 electron. A positive imbalance makes Vzz more positive, but uneven p orbitals, which aren't counted, often outweigh it.", "The gradient at Pt1 and Pt2 is what is left of large parts that cancel.", "At Mn, Al1 and Al2, a coarser mesh of k-points may change the gradient by up to a quarter, or by 0.04 × 10²¹ V/m² where it is small.", "We haven't compared a gradient at Pt1 and Pt2 with measurement, so the known error doesn't cover it.", "Where the asymmetry is near 1, Vzz's sign and axis say little."]}, "run_times": {"this_property": ["r²SCAN single point with electric field gradients (12 atoms, 1,080 k-points, spin-polarised): 89 s on 16 vCPUs (Intel Xeon).", "r²SCAN single point with electric field gradients on a coarser k-mesh as a check (12 atoms, 480 k-points, spin-polarised): 2.5 min on 4 vCPUs (Intel Xeon).", "r²SCAN single point (12 atoms, 480 k-points, spin-polarised): 98 s on 16 vCPUs (Intel Xeon).", "Together these used 60 vCPU-minutes."]}}